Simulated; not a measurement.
{"formula": "Rb2UCl6", "space_group": "C2/m", "property": "relaxed structure and formation energy", "method": {"name": "r²SCAN+U (U = 1 eV on uranium)", "program": "dft", "known_error": "On oxides and halides of Ce and uranium in our tests, it missed measured formation enthalpies by 0.04 eV per atom on average."}, "notes": ["A learned potential took the relaxation's first steps, and DFT finished it. No distortion of lower symmetry was looked for, except any that an order of spins or orbitals brings, so the crystal may be unstable against one.", "The values with spin–orbit coupling rest on a further run, with no atom moved and the spins started along c. All the others leave it out.", "The hull is built from a list of measured and predicted phases of these elements, in the same method. Most of those were relaxed by a learned potential and then loosely by DFT, which in a few left the potential's cell as it was.", "The energies of the metals with a U, and of O₂, F₂ and Cl₂, each have a shift that is fitted to measured formation enthalpies.", "A label such as Cl1 counts that element's sites, in the structure's order.", "The formation energy is relative to bcc Rb, uranium's fitted energy and Cl₂'s fitted energy.", "The moments on uranium are the spins alone, without the orbital moment, which opposes the spin and is usually as large or larger. The real moments on uranium, and their order, may be quite different, or they may vanish.", "Uranium has no stable isotope, so this crystal is radioactive.", "The formation energy isn't corrected for spin–orbit coupling.", "In our tests on UO₂, CeO₂ and CeF₃, the gap in r²SCAN+U was about 1 to 3 eV too narrow (against the measured gaps in Chen and Kaltsoyannis, J. Phys. Chem. C 126, 11426, 2022; Lukens et al., Chemical Science, 2023; and Itoh et al., Journal of Luminescence, 2009).", "With spin–orbit coupling a gap in r²SCAN+U is usually too narrow, so it needn't be nearer the real one than the gap without.", "r²SCAN+U can choose the wrong magnetic order, or give one to a crystal that really has none."], "caution": "Some of these results are doubtful; see the notes after them.", "structure": {"cell": {"a": 12.886, "b": 7.355, "c": 7.649, "beta": 125.59}, "sites": [["Rb", "4i", 0.2416, 0, 0.7363], ["U", "2a", 0, 0, 0], ["Cl", "4i", 0.2464, 0, 0.1785], ["Cl", "8j", 0.0365, 0.2485, 0.2782]], "relaxed_in": "r²SCAN+U (U = 1 eV on uranium)", "before_relaxation": {"source": "a calculated one, made by putting other elements into a structure from the Materials Project or the Crystallography Open Database and relaxing it with the learned potential PET-OMat", "space_group": "C2/m", "cell": {"a": 13.405, "b": 7.624, "c": 7.839, "beta": 125.61}, "sites": [["Rb", "4i", 0.2444, 0, 0.7297], ["U", "2a", 0, 0, 0], ["Cl", "4i", 0.2324, 0, 0.1425], ["Cl", "8j", 0.0475, 0.2411, 0.278]]}}, "values": {"formation_energy_eV_per_atom": -2.228, "energy_above_hull_meV_per_atom": 0, "band_gap_eV": 1.85, "gap_is_direct": false, "least_direct_gap_eV": 1.9, "density_g_per_cm3": 3.5, "volume_Å3_per_atom": 32.75, "magnetic_order": "ferromagnetic", "kind_of_order_is_decided_in_this_method": false, "net_moment_μB_per_formula_unit": 2.0, "band_gap_with_spin_orbit_eV": 1.66, "dimensions_of_bonding": 3, "is_polar": false, "nearest_neighbours_Å": {"U–Cl": 2.63, "Rb–Cl": 3.35}, "neighbours": {"Rb": "11 Cl at 3.35 to 4.09 Å [1 more Cl at 4.30 Å]", "U": "6 Cl at 2.63 Å [UCl₆ octahedron]", "Cl1": "1 U at 2.63 Å and 3 Rb (1 at 3.35 and 2 at 3.72 Å)", "Cl2": "1 U at 2.63 Å and 4 Rb (2 at 3.44 to 3.46 and 2 at 3.97 to 4.09 Å)"}, "lowest_mixture_of_other_formulas": [{"formula": "RbUCl6", "space_group": "R-3", "share_of_atoms": 0.444, "formation_energy_eV_per_atom": -2.021, "structure_is_from": "our own calculations"}, {"formula": "Rb2UCl5", "space_group": "Pnma", "share_of_atoms": 0.444, "formation_energy_eV_per_atom": -2.313, "structure_is_from": "the Materials Project"}, {"formula": "RbCl", "space_group": "Fm-3m", "share_of_atoms": 0.111, "formation_energy_eV_per_atom": -2.213, "structure_is_from": "the Materials Project"}], "energy_above_that_mixture_meV_per_atom": -56}, "notes_on_the_results": {"notes": ["Another structure of this formula, one from Alexandria in space group P2_1/c, lies 4 meV per atom below the crystal, which counts as a tie, and its volume is about 6% larger.", "The magnetic order is undecided, since the lowest states are too close to rank with confidence. The spins lie 7.4 Å or more apart and hardly couple, so they would be paramagnetic at all but the lowest temperatures.", "The gap depends on the order: in r²SCAN+U and on the same k-points, another state, with opposed spins and no net moment, has a gap that is 0.09 eV wider.", "Occupations of the f shells' natural orbitals, out of 1 for each spin, with U = 1 eV on uranium: U, majority 1.00 × 2, 0.14 × 2, 0.07, 0.04 × 2 and minority 0.09 × 3, 0.04 × 2, 0.03, 0.00. These 5f orbitals are found without spin–orbit coupling, which would mix them, so the real states are combinations of them.", "The electrons with a U may settle in several states, and this is the lowest that a search found in this cell.", "The band gap is indirect, from the zone-boundary point k = (0, 0, 0.5) to the zone-boundary point k = (1, 0, −0.5). Both edges of the gap belong to the majority spin. The least direct gap within one spin lies at the zone-boundary point k = (1, 0, −0.5). Here k is in the reciprocal axes of the conventional cell."]}, "run_times": {"relaxation_and_ground_state": ["r²SCAN+U single point, 13 runs: from 6 s (9 atoms, 3×3×3 k-mesh, light settings) to 70 s (9 atoms, 3×3×3 k-mesh, spin-polarised) on 4 vCPUs (Intel Xeon), summing to 7.7 min.", "r²SCAN+U single point, 4 runs (spin-polarised): from 26 s (9 atoms, 5×5×5 k-mesh) to 91 s (18 atoms, 64 k-points) on 16 vCPUs (Intel Xeon), summing to 3.0 min.", "r²SCAN+U search for the lowest filling of the orbitals, 2 runs (9 atoms, 2×2×2 k-mesh, spin-polarised, light settings): 18 to 24 s each on 4 vCPUs (Intel Xeon).", "r²SCAN+U relaxation (9 atoms, 3×3×3 k-mesh, spin-polarised, 9 steps): 84 s on 16 vCPUs (Intel Xeon).", "r²SCAN+U single point with band energies, 3 runs (9 atoms, 128 k-points, spin-polarised): from 15 s (bands at 10 k-points) to 37 s (bands at 31 k-points) on 16 vCPUs (Intel Xeon), summing to 76 s.", "r²SCAN+U single point with band energies (9 atoms, 3×3×3 k-mesh, bands at 16 k-points, spin-polarised): 35 s on 4 vCPUs (Intel Xeon).", "r²SCAN+U+SOC single point with band energies, 2 runs (9 atoms, 3×3×3 k-mesh): 40 s (bands at 16 k-points) and 7.7 min (with a search for the band edges over many further k-points) on 16 vCPUs (Intel Xeon).", "Together these used 4.3 vCPU-hours."]}}